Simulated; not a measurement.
{"formula": "C10H8Cl2HgN2S2", "space_group": "C2/c", "property": "refractive index and optical absorption", "method": {"name": "r²SCAN+rVV10 by independent particles, moved to HSE06's gap, without excitons, local fields, phonons or spin–orbit coupling", "program": "dft", "known_error": "In our tests on 54 crystals with direct gaps over 1.2 eV, it missed the refractive index measured below the gap by 3% on average, while Abbe numbers were about a quarter too high, and absorption near the edge was often only half the measured."}, "notes": ["Local fields would lower the index and the absorption most for light polarised perpendicular to its chains. If p, d or f levels of Hg form a band edge, spin–orbit coupling mixes them, which can brighten a weak or forbidden transition, though not one that parity forbids.", "Coordinates of k are in the reciprocal axes of the conventional cell.", "The remaining notes are on the crystal's structure and ground state.", "The gap in r²SCAN+rVV10 is typically 20 to 30% too narrow, by our tests."], "structure": {"cell": {"a": 12.915, "b": 9.46, "c": 11.171, "beta": 92.19}, "sites": [["N", "8f", 0.024, 0.1663, 0.0876], ["H", "8f", 0.1109, 0.3041, 0.6473], ["H", "8f", 0.1216, 0.1251, 0.4859], ["H", "8f", 0.171, 0.2223, 0.15], ["H", "8f", 0.1949, 0.4076, -0.0026], ["Hg", "4e", 0, -0.0019, 0.25], ["C", "8f", 0.0434, 0.3704, 0.9115], ["C", "8f", 0.0466, 0.29, 0.5834], ["C", "8f", 0.0526, 0.1898, 0.4935], ["C", "8f", 0.1103, 0.2439, 0.0825], ["C", "8f", 0.1235, 0.3472, -0.0032], ["S", "8f", 0.0652, 0.5021, 0.8034], ["Cl", "8f", 0.1796, 0.0484, 0.7898]], "relaxed_in": "r²SCAN+rVV10", "starting_structure": "a measured one from the Crystallography Open Database"}, "values": {"refractive_index_at_long_wavelengths": 1.85, "electronic_permittivity": 3.42, "refractive_index_at_589_nm": 1.9, "refractive_index_at_589_nm_by_polarisation": {"at 41° from c": 1.83, "along b": 1.84, "at 43° from a": 2.03}, "birefringence_at_long_wavelengths": 0.191, "birefringence_at_589_nm": 0.206, "abbe_number": 21, "onset_of_direct_absorption_at_1_per_μm_eV": 4.43, "onset_above_band_gap_eV": 0.03, "onset_of_direct_absorption_at_10_per_μm_eV": 4.51, "direct_absorption_at_589_nm_per_μm": 0, "efficiency_of_an_ideal_solar_cell_0.5_μm_thick_by_direct_absorption_percent": 0.0}, "ground_state": {"method": "r²SCAN+rVV10", "program": "dft", "energy_above_hull_meV_per_atom": 288, "magnetic_order": "none"}, "notes_on_the_results": {"notes": ["Every transition is moved up by 0.83 eV, which makes the least direct gap 4.43 eV, as in HSE06. The band gap in HSE06 is 4.41 eV, and without phonons nothing is absorbed between the two.", "The transition across r²SCAN+rVV10's least direct gap, at a point near k = (0, 0.13, 0), is weak: its Kane energy 2|p|²/m is 0.04 eV, as a mean over polarisations. The first transition at that point whose mean Kane energy is 1 eV or more lies 0.43 eV higher. But absorption is strong just above that gap, so the transition across the least direct gap doesn't describe the edge.", "The polarisations' onsets lie close together: their spread, from where one reaches 1 per μm to where all do, is 0.03 eV.", "Up to 11 eV, the mean ε₂, smoothed, has peaks of 3.9 at 4.8 eV, 3.4 at 5.7 eV and 2.6 at 7.7 eV.", "The onsets share the error of HSE06's gap. In our tests on crystals other than halides to which it gave 4 to 6 eV, HSE06 missed 14 measured band gaps by 0.4 eV on average, nearly always too narrow, and 28 edges of absorption by as much, either way."]}, "run_times": {"this_property": ["HSE06 single point with band energies (50 atoms, 8 k-points, bands at 4 k-points): 44 s on 16 vCPUs (AMD EPYC).", "r²SCAN+rVV10 single point with independent-particle optics, 2 runs (50 atoms, 30 k-points): 30 s (1 k-point for the optics, 85 empty bands) and 6.2 min (147 empty bands) on 16 vCPUs (AMD EPYC).", "Together these used 2.0 vCPU-hours."]}}